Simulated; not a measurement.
{"formula": "MgInIO6", "space_group": "P-31c", "property": "relaxed structure and formation energy", "method": {"name": "r²SCAN", "program": "our DFT code", "known_error": "On oxides and halides in our tests, it missed measured formation enthalpies by 0.07 eV per atom and volumes by 1% on average. Its competing phases and elements may have used any of our builds. Put on one zero, their energies agreed within 0.13 meV per atom in nine of ten, but about one magnetic run in fifty ended in another state."}, "notes": ["A learned potential took the relaxation's first steps, and DFT finished it. No distortion of lower symmetry was looked for, except any that an order of spins or orbitals brings, so the crystal may be unstable against one.", "The values with spin–orbit coupling rest on a further run, with no atom moved. All the others leave it out. In our tests on six compounds, our DFT code and VASP differed by 0.01 eV per atom on average in the coupling's effect on the formation energy.", "The hull is built from a list of measured and predicted phases of these elements, in the same method. Most of those were relaxed by a learned potential and then loosely by DFT, which in a few left the potential's cell as it was.", "Our list of phases has no other structure of this formula, so none was compared.", "The gap in r²SCAN is typically 20 to 30% too narrow, by our tests."], "structure": {"cell": {"a": 5.265, "c": 8.868}, "sites": [["Mg", "2b", 0, 0, 0], ["In", "2c", "1/3", "2/3", 0.25], ["I", "2d", "2/3", "1/3", 0.25], ["O", "12i", 0.0392, 0.3683, 0.6303]], "relaxed_in": "r²SCAN", "before_relaxation": {"source": "a calculated one from the Alexandria database", "space_group": "P-31c", "cell": {"a": 5.328, "c": 9.015}, "sites": [["Mg", "2b", 0, 0, 0], ["In", "2c", "1/3", "2/3", 0.25], ["I", "2d", "2/3", "1/3", 0.25], ["O", "12i", 0.0388, 0.3685, 0.6303]]}}, "values": {"formation_energy_eV_per_atom": -1.322, "energy_above_hull_meV_per_atom": 23, "cohesive_energy_eV_per_atom": 3.81, "band_gap_eV": 2.56, "gap_is_direct": false, "least_direct_gap_eV": 2.6, "density_g_per_cm3": 5.65, "volume_Å3_per_atom": 11.83, "magnetic_order": "none", "formation_energy_with_spin_orbit_eV_per_atom": -1.311, "band_gap_with_spin_orbit_eV": 2.57, "least_direct_gap_with_spin_orbit_eV": 2.61, "dimensions_of_bonding": 3, "is_polar": false, "nearest_neighbours_Å": {"I–O": 1.89, "In–O": 2.16, "Mg–O": 2.18}, "neighbours": {"Mg": "6 O at 2.18 Å [MgO₆ octahedron, angles 86 to 94°]", "In": "6 O at 2.16 Å [InO₆ octahedron, angles 76 to 98°]", "I": "6 O at 1.89 Å [IO₆ octahedron]", "O": "1 I at 1.89 Å, 1 In at 2.16 Å and 1 Mg at 2.18 Å"}, "shortest_distances_of_other_pairs_Å": {"Mg–In": 3.76}, "lowest_mixture_of_other_formulas": [{"formula": "Mg(IO3)2", "space_group": "P2_1", "share_of_atoms": 0.375, "formation_energy_eV_per_atom": -0.979, "structure_is_from": "the Materials Project"}, {"formula": "In2O3", "space_group": "Ia-3", "share_of_atoms": 0.278, "formation_energy_eV_per_atom": -1.851, "structure_is_from": "the Materials Project"}, {"formula": "Mg5I2O12", "space_group": "P1", "share_of_atoms": 0.264, "formation_energy_eV_per_atom": -1.749, "structure_is_by_analogy": true}, {"formula": "O2", "space_group": "C2/m", "share_of_atoms": 0.083, "formation_energy_eV_per_atom": -0.028, "structure_is_from": "the Materials Project"}], "energy_above_that_mixture_meV_per_atom": 23}, "notes_on_the_results": {"notes": ["Through its 6 O, Mg shares corners with 6 In and 6 I. Through its 6 O, In shares edges with 3 I, and corners with 6 Mg. Through its 6 O, I shares edges with 3 In, and corners with 6 Mg.", "The formation energy is relative to hcp Mg, tetragonal In, solid I₂ and O₂ molecules.", "No moments survive from a start with parallel spins.", "The band gap is indirect, from a point near k = (0.62, −0.29, 0.4) to Γ. The least direct gap lies at Γ. Here k is in the reciprocal axes of the conventional cell."]}, "run_times": {"relaxation_and_ground_state": ["The learned potential PET-MAD, first guess at the structure, which DFT may not use (18 atoms): 14 s on 4 vCPUs (AMD EPYC).", "Our DFT code, r²SCAN single point, 3 runs (18 atoms): from 5 s (48 k-points) to 18 s (245 k-points) on 4 vCPUs (Intel Xeon), summing to 36 s.", "Our DFT code, r²SCAN relaxation (18 atoms, 48 k-points, 6 steps): 11 s on 4 vCPUs (Intel Xeon).", "Our DFT code, r²SCAN single point with band energies, 2 runs (18 atoms, 48 k-points): 16 s (bands at 21 k-points) and 19 s (bands at 52 k-points) on 4 vCPUs (Intel Xeon).", "Our DFT code, r²SCAN+SOC single point with band energies (18 atoms, 48 k-points, bands at 10 k-points): 11 s on 16 vCPUs (Intel Xeon).", "Together these used 9.3 vCPU-minutes."]}}